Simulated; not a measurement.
{"subject": "A step of wet etching: the Si–Si bond of SiH₂–SiH₂ in the ring SiH₂(SiH₂)₅, attacked in water by peracetic acid, as an oxidant, with 3 further water molecules", "context": "The cluster is a free molecule that stands for one site of amorphous silicon, with no lattice to hold it. The etchant is met in mixtures of HF, H₂O₂ and acetic acid. Clusters and etchants are crossed systematically, so this needn't be a workable etch, and one step's rate isn't a film's etch rate.", "cluster_smiles": "[SiH2]1[SiH2][SiH2][SiH2:2][SiH2:1][SiH2]1", "etchant_smiles": "[OH:3][O:4]C(C)=O", "numbered_atoms": "1 is the centre, 2 leaves it, and 3 or an atom like it attacks, and parts from 4. Protons on N, O, S and halogens are free to move, so the names are of the starting forms.", "total_charge": 0, "method": {"search": "A learned potential (OrbMol-v2), with a correction for the solvent that we fitted to DFT, searched at random for the complexes, intermediates and saddles, with protons passing directly or by way of the other molecules. It kept only paths on which the named etchant breaks the named bond, though a water may bind the centre too, and which leave the cluster's other bonds whole. So an attack by another of the molecules, on another bond or on a capping group may be faster. Most of that search ran on a quicker network that we taught to copy the potential, which then refined the lowest. All structures are closed shells, so no path by way of radicals, or of the solid's own electrons and holes, was searched.", "structures_and_vibrations": "B3LYP-D4 in PySCF, in a C-PCM continuum of water with SMD's radii (but at least 2 Å for metals), then converged the lowest candidates, followed each saddle downhill to both its ends by relaxations in short steps, and gave the vibrations, by differences of its forces. Its basis is def2-SVP on H to F, and def2-TZVP on heavier atoms without the main groups' f functions, with diffuse functions on N, chalcogens and halogens. Every structure, vibration and energy here is from DFT or beyond. ", "energies": "Final energies are single points by PySCF, in the def2-TZVPD basis with density fitting, in SMD's continuum of water at 25 °C, with SMD18's radii for Br and I and at least 2 Å for each metal. Elements past Kr have def2's scalar-relativistic core potentials, and there is no other relativity, no spin–orbit coupling and no counterpoise correction. The second continuum is C-PCM, with 1.2 times the van der Waals radii (1.32 Å for H, and at least 2.4 Å for metals) and no surface tensions. The values in a vacuum are on the same structures. There most ions with two or more negative charges don't bind their last electrons, which only the basis holds in. CCSD(T) is a composite estimate of its basis limit in a vacuum, with ωB97M-V's solvation energy added: Hartree–Fock in quadruple zeta, MP2's correlation extrapolated from triple and quadruple zeta (both by PySCF), and Psi4's DLPNO-CCSD(T) less its local MP2 in triple zeta, with its normal cut-offs, but for a tight one on pairs and looser ones on triples. The bases are jun-cc-pV(n+d)Z for H, B to F and Al to Cl, cc-pwCVnZ for the d block, and aug-cc-pwCVnZ less its highest diffuse shell for the heavier p block, with core potentials from Cu on. The d block's outer cores and the heavier p block's d shells are correlated, and other cores are frozen. On 14 small reactions of ours, the local approximation was 0.014 eV (0.6% of their mean size) from canonical CCSD(T) on average, and at most 0.04 eV (3%), and bound every complex a little too weakly.", "charges_and_bond_orders": "Charges, Wiberg's bond orders (both in intrinsic atomic orbitals) and frontier levels are ωB97M-V's in SMD. Atoms are numbered by their lines in that point's own structure, and angles are in degrees.", "free_energies": "A free energy adds to each method's energy the zero-point and thermal terms of a rigid rotor and harmonic oscillator, with Grimme's free-rotor entropy for soft modes, at 1 mol/L. Each state is the lowest arrangement that was found for it, with no symmetry number or entropy of conformers, so values are for one bond. Changes of conformer and of hydrogen bonds, the moves of protons away from an intermediate's centre or within the reactants' and products' complexes, and a metal's uptake of water are all taken to be fast.", "barriers_and_rates": "The barrier is the largest rise in free energy along the path, from the separate reactants, their complex, or any intermediate that is reached before that rise's top. B3LYP-D4, with estimated thermal terms, judges which minima off the path are so reached. But where such a minimum seemed deep enough to raise the barrier, and its way in lay within about 30 kJ/mol of that top, ωB97M-V at 25 °C settles it for all methods. Every method's barrier is along the path that is lowest by ωB97M-V, which needn't be its own lowest. Rates are Eyring's, with no tunnelling or recrossing. The continuum is that of pure water at 25 °C at every temperature, which is a rough stand-in for a hot or concentrated bath, and its own entropy is counted in the energy. Bringing molecules together costs a gas's entropy here, so a barrier from the separate reactants probably grows too fast with temperature, by roughly 15 kJ/mol in 100 K, and these rates give no reliable activation energy."}, "known_errors": "These calculations missed their check against measurements, in every method. On 31 measured rates of molecules in water, ωB97M-V's barriers are 13 kJ/mol (17%) off on average, which is over a hundredfold in rate. It orders 49 of 53 clearly different pairs of molecules' rates rightly, but its differences are about as far off as the measured ones are large. Against 19 etch rates of Si, Ge and their compounds, each taken as one site's barrier, it's 27 kJ/mol (30%) off, and orders only 16 of 21 clear pairs rightly, so it doesn't predict selectivities. Its 22 activation energies are 30 kJ/mol (51%) too low on average. No molecule tested an oxidation, fluoride's attack on Si, or any bond of Si or Ge but Si–O, and nothing tested HfO₂, ZrO₂, a low-k film or any III–V compound but AlN. For Si–Si and Si–H bonds, ωB97M-V's barriers are 4 kJ/mol (5%) off on average against five etch rates of silicon, in baths with no oxidant. In our oxidations by peroxides, ωB97M-V is on average 14 kJ/mol (about 12% of the barrier) above CCSD(T) at 100 highest saddles whose O–O is over 1.7 Å, by up to 49, but on average level with it at 292 shorter ones. So a barrier with a long O–O is probably too high, and its choice between two mechanisms with unlike O–O lengths is unreliable. The products' complex is the lowest oxidised form that was found, which may lie further steps beyond the last saddle. In our own tests, three new searches in place of the one, with an earlier and less thorough way of following them up, moved 102 barriers by 4 kJ/mol (6%) on average, 13 of them by over 10, and by at most 26. Converging and vibrating the structures again in a triple-zeta basis on every atom moved 21 smaller cases' barriers by 1.2 kJ/mol (1.4%) on average, and by at most 4. The forces leave out the grid's response. Adding it, on a finer grid, moved 34 structures' free energies by 0.3 kJ/mol on average (0.4% of a typical barrier), and by at most 3.", "separate_reactants": {"about": "The zero of every level is the cluster alone at 1 mol/L, and the etchant together with its waters at 1 mol/L, each in the continuum.", "cluster": {"centre": "Si5", "centre's_charge": 0.22, "centre's_neighbours": [{"atoms": "Si5–Si4", "group": "SiH₂(Si), which leaves", "length_ang": 2.348, "bond_order": 1.0, "charge": 0.22}, {"atoms": "Si5–Si6", "group": "SiH₂(Si)", "length_ang": 2.348, "bond_order": 1.0, "charge": 0.22, "angle_from_the_leaving_atom": 110}, {"atoms": "Si5–H15", "group": "H", "length_ang": 1.489, "bond_order": 0.96, "charge": -0.12, "angle_from_the_leaving_atom": 109}, {"atoms": "Si5–H16", "group": "H", "length_ang": 1.49, "bond_order": 0.96, "charge": -0.1, "angle_from_the_leaving_atom": 111}], "highest_filled_eV": -9.508, "lowest_empty_eV": 0.819}, "etchant_with_its_waters": {"molecules": "C₂H₄O₃ + 3 H₂O", "highest_filled_eV": -11.032}}, "mechanism": "oxidation in one step", "lowest_path_found": [{"point": "the reactants' complex", "molecules": "Si₆H₁₂ + C₂H₄O₃ + 3 H₂O", "free_energy_at_25_C_kJ_per_mol": {"ωB97M-V": 25.4, "PBE0-D3(BJ)": 31.3, "r²SCAN-D4": 28.8, "LC-ωPBE-D3(BJ)": 27.6, "ωB97M-V in C-PCM": 31.4}, "energy_without_thermal_terms_by_ωB97M-V_kJ_per_mol": -30.7, "centre": "Si5", "centre's_charge": 0.21, "centre's_neighbours": [{"atoms": "Si5–Si4", "group": "SiH₂(Si), which leaves", "length_ang": 2.351, "bond_order": 1.0, "charge": 0.23}, {"atoms": "Si5–Si6", "group": "SiH₂(Si)", "length_ang": 2.35, "bond_order": 1.0, "charge": 0.23, "angle_from_the_leaving_atom": 117}, {"atoms": "Si5–H23", "group": "H", "length_ang": 1.492, "bond_order": 0.96, "charge": -0.12, "angle_from_the_leaving_atom": 107}, {"atoms": "Si5–H24", "group": "H", "length_ang": 1.491, "bond_order": 0.96, "charge": -0.11, "angle_from_the_leaving_atom": 110}]}, {"point": "saddle 1", "what": "Between the two ends of its descents, Si4–O7 forms, Si5–O7 forms, Si5–Si4 breaks, O7–O8 breaks, H27 moves from O12 to O11, H32 moves from O14 to O12, H33 moves from O7 to O13 and H35 moves from O13 to O14.", "unstable_mode_per_cm": "488i", "that_mode_mostly_changes": ["O7–O8", "Si4–O7", "Si5–O7"], "free_energy_at_25_C_kJ_per_mol": {"ωB97M-V": 117.4, "PBE0-D3(BJ)": 104.5, "r²SCAN-D4": 75.2, "LC-ωPBE-D3(BJ)": 137.8, "ωB97M-V in C-PCM": 128.0}, "energy_without_thermal_terms_by_ωB97M-V_kJ_per_mol": 66.2, "centre": "Si5", "centre's_charge": 0.55, "centre's_neighbours": [{"atoms": "Si5–Si4", "group": "SiH₂(Si), which leaves", "length_ang": 2.431, "bond_order": 0.77, "charge": 0.17}, {"atoms": "Si5–Si6", "group": "SiH₂(Si)", "length_ang": 2.455, "bond_order": 0.8, "charge": 0.09, "angle_from_the_leaving_atom": 92}, {"atoms": "Si5–O7", "group": "O(O)", "length_ang": 1.826, "bond_order": 0.43, "charge": -0.54, "hydrogen_bonds_accepted": 1, "angle_from_the_leaving_atom": 73}, {"atoms": "Si5–H23", "group": "H", "length_ang": 1.495, "bond_order": 0.91, "charge": -0.16, "angle_from_the_leaving_atom": 123}, {"atoms": "Si5–H24", "group": "H", "length_ang": 1.497, "bond_order": 0.89, "charge": -0.18, "angle_from_the_leaving_atom": 124}], "other_changing_bonds": [{"atoms": "Si4–O7", "length_ang": 2.583, "bond_order": 0.14}, {"atoms": "O7–O8", "length_ang": 1.608, "bond_order": 0.77}, {"atoms": "O12–H32", "length_ang": 1.457, "bond_order": 0.23}, {"atoms": "O13–H35", "length_ang": 1.424, "bond_order": 0.25}, {"atoms": "O14–H32", "length_ang": 1.053, "bond_order": 0.6}, {"atoms": "O14–H35", "length_ang": 1.066, "bond_order": 0.58}]}, {"point": "the products' complex", "molecules": "Si₆H₁₂O + C₂H₄O₂ + 3 H₂O", "free_energy_at_25_C_kJ_per_mol": {"ωB97M-V": -457.3, "PBE0-D3(BJ)": -433.3, "r²SCAN-D4": -437.6, "LC-ωPBE-D3(BJ)": -449.5, "ωB97M-V in C-PCM": -449.6}, "energy_without_thermal_terms_by_ωB97M-V_kJ_per_mol": -520.2, "centre": "Si5", "centre's_charge": 0.85, "centre's_neighbours": [{"atoms": "Si5–Si4", "group": "SiH₂(O)(Si), which leaves", "length_ang": 3.13, "bond_order": 0, "charge": 0.85}, {"atoms": "Si5–Si6", "group": "SiH₂(Si)", "length_ang": 2.345, "bond_order": 0.97, "charge": 0.18}, {"atoms": "Si5–O7", "group": "O(Si)", "length_ang": 1.666, "bond_order": 0.7, "charge": -1.0, "hydrogen_bonds_accepted": 1}, {"atoms": "Si5–H23", "group": "H", "length_ang": 1.485, "bond_order": 0.92, "charge": -0.15}, {"atoms": "Si5–H24", "group": "H", "length_ang": 1.487, "bond_order": 0.92, "charge": -0.15}]}], "barrier": {"at_25_C_kJ_per_mol": {"ωB97M-V": 117.4, "PBE0-D3(BJ)": 104.5, "r²SCAN-D4": 75.2, "LC-ωPBE-D3(BJ)": 137.8, "ωB97M-V in C-PCM": 128.0}, "range_over_the_methods_kJ_per_mol": 62.6, "that_range_as_percent_of_ωB97M-V's_barrier": 53, "by_ωB97M-V_it_runs": "from the separate reactants to saddle 1", "its_parts_by_ωB97M-V_kJ_per_mol": {"energy_in_a_vacuum": 114.3, "the_continuum": -48.1, "zero_point_energy": -2.5, "thermal_enthalpy": 0.3, "minus_T_times_entropy": 53.4}, "the_same_rise_by_the_structures'_B3LYP-D4_kJ_per_mol": 111.0}, "rates": [{"celsius": 25, "barrier_by_ωB97M-V_kJ_per_mol": 117.4, "log10_of_the_rate_per_second_with_1_mol_per_L_of_etchant": {"ωB97M-V": -7.8, "PBE0-D3(BJ)": -5.5, "r²SCAN-D4": -0.4, "LC-ωPBE-D3(BJ)": -11.4, "ωB97M-V in C-PCM": -9.6}, "log10_of_the_dilute_rate_constant_from_the_separate_reactants_by_ωB97M-V_L_per_mol_s": -7.8}, {"celsius": 80, "barrier_by_ωB97M-V_kJ_per_mol": 127.9, "log10_of_the_rate_per_second_with_1_mol_per_L_of_etchant": {"ωB97M-V": -6.1, "PBE0-D3(BJ)": -4.1, "r²SCAN-D4": 0.2, "LC-ωPBE-D3(BJ)": -9.1, "ωB97M-V in C-PCM": -7.6}}], "net_reaction": {"about": "That bond's reaction with the neutral reagent, between separate molecules in the continuum with no explicit water, each at 1 mol/L but for water, which is pure. The path's own products may differ from these, as by taking up water. Against eight measured equilibria, ωB97M-V's net reactions are 28 kJ/mol (109%) too favourable for the four in which HF replaces a borate's OH, and 6 (47%) off on average for the rest.", "smiles": "CC(=O)OO + [SiH2]1[SiH2][SiH2][SiH2][SiH2][SiH2]1 >> CC(=O)O + O1[SiH2][SiH2][SiH2][SiH2][SiH2][SiH2]1", "free_energy_at_25_C_kJ_per_mol": {"ωB97M-V": -480.3, "PBE0-D3(BJ)": -451.8, "r²SCAN-D4": -458.3, "LC-ωPBE-D3(BJ)": -470.2, "CCSD(T)": -484.0, "ωB97M-V in C-PCM": -480.5}, "energy_without_thermal_terms_by_ωB97M-V_kJ_per_mol": -486.7}, "other_saddles_or_held_points": {"about": "These are the structures' own B3LYP-D4 energies, with no thermal terms, above the reactants' complex. None is on the paths above.", "list": [{"between": ["the reactants' complex", "an adduct"], "is_a_saddle": true, "energy_kJ_per_mol": 76.8, "changing_bonds_ang": ["Si–O 2.06", "O–H 1.25", "O–H 1.17", "O–H 1.59"]}, {"between": ["an adduct", "a side reaction's product"], "is_a_saddle": true, "energy_kJ_per_mol": 107.1, "changing_bonds_ang": ["Si–H 1.57", "O–O 1.68", "O–H 1.77", "O–H 1.48", "O–H 1.04"]}]}, "starts_in_the_search": 6900, "series": ["SiH₂ in a ring of SiH₂, in which what changes is the ring's size", "SiH₂–SiH₂ in the ring SiH₂(SiH₂)₅ with each etchant"], "structures_ang": {"the separate cluster": ["Si 1.718 -1.123 0.917", "Si 2.062 0.831 -0.339", "Si 0.193 2.237 -0.129", "Si -1.718 1.124 -0.917", "Si -2.062 -0.831 0.338", "Si -0.193 -2.237 0.129", "H 1.510 -0.752 2.344", "H 2.912 -2.012 0.844", "H 3.300 1.531 0.107", "H 2.234 0.463 -1.771", "H 0.000 2.575 1.308", "H 0.406 3.509 -0.875", "H -2.912 2.012 -0.844", "H -1.510 0.753 -2.344", "H -2.234 -0.463 1.771", "H -3.300 -1.531 -0.107", "H -0.406 -3.508 0.876", "H 0.001 -2.576 -1.308"], "the reactants' complex": ["Si -1.458 -1.346 2.566", "Si -1.271 0.979 2.313", "Si -2.771 1.734 0.674", "Si -2.596 0.633 -1.394", "Si -2.480 -1.705 -1.176", "Si -1.149 -2.544 0.571", "O 0.477 0.134 -0.366", "O 0.761 -0.455 -1.635", "C 1.948 -1.097 -1.669", "C 2.116 -1.812 -2.974", "O 2.739 -1.100 -0.748", "O 2.911 0.132 1.752", "O 1.060 2.635 -0.760", "O 2.945 2.811 1.169", "H -2.836 -1.633 3.058", "H -0.507 -1.834 3.606", "H 0.125 1.362 1.983", "H -1.614 1.633 3.609", "H -2.621 3.204 0.474", "H -4.148 1.498 1.196", "H -3.837 0.940 -2.165", "H -1.461 1.171 -2.184", "H -3.870 -2.178 -0.911", "H -2.057 -2.312 -2.470", "H 0.287 -2.593 0.201", "H -1.578 -3.953 0.815", "H 2.992 1.850 1.407", "H 1.445 -1.416 -3.747", "H 1.877 -2.875 -2.804", "H 3.165 -1.738 -3.291", "H 2.709 -0.287 0.887", "H 2.112 -0.003 2.284", "H 0.684 1.114 -0.534", "H 0.316 3.210 -0.525", "H 1.754 2.799 -0.067", "H 3.833 3.040 0.855"], "saddle 1": ["Si 2.189 -1.897 -3.569", "Si 2.901 -2.982 -1.614", "Si 2.026 -1.822 0.228", "Si -0.316 -1.749 0.018", "Si -0.787 -0.014 -1.619", "Si -0.125 -1.485 -3.470", "O -1.078 0.719 0.027", "O -1.413 2.292 0.030", "C -0.480 3.006 0.623", "C -0.746 4.487 0.520", "O 0.506 2.544 1.193", "O 0.677 0.488 2.960", "O -3.059 0.213 1.762", "O -1.621 -0.122 3.765", "H 2.622 -2.680 -4.765", "H 2.914 -0.592 -3.634", "H 2.358 -4.371 -1.587", "H 4.387 -3.086 -1.543", "H 2.578 -0.439 0.246", "H 2.430 -2.476 1.506", "H -0.929 -1.752 1.374", "H -0.744 -3.031 -0.618", "H -2.158 0.238 -2.158", "H 0.184 1.051 -2.021", "H -0.793 -2.825 -3.528", "H -0.473 -0.826 -4.775", "H 0.602 1.177 2.253", "H -1.721 4.706 0.068", "H -0.684 4.925 1.527", "H 0.053 4.930 -0.096", "H 1.216 0.889 3.659", "H -0.647 0.128 3.450", "H -2.385 0.379 1.046", "H -3.587 1.025 1.824", "H -2.271 0.020 2.932", "H -1.626 -1.070 3.986"], "the products' complex": ["Si -1.330 1.959 -2.307", "Si -2.101 0.397 -0.730", "Si -1.742 -1.806 -1.457", "Si 0.537 -2.291 -1.804", "Si 2.143 0.304 -2.499", "Si 0.980 2.295 -2.069", "O 1.472 -0.926 -1.597", "O -0.141 -1.796 1.850", "C -0.918 -1.182 2.719", "C -2.234 -1.866 2.943", "O -0.596 -0.134 3.278", "O 0.204 2.359 2.327", "O 2.804 1.778 1.746", "O 2.148 -0.808 1.173", "H -1.618 1.469 -3.683", "H -2.044 3.254 -2.124", "H -3.563 0.589 -0.512", "H -1.414 0.643 0.562", "H -2.473 -1.980 -2.745", "H -2.314 -2.775 -0.483", "H 1.026 -3.292 -0.825", "H 0.769 -2.804 -3.180", "H 3.575 0.402 -2.117", "H 2.052 -0.059 -3.937", "H 1.267 2.753 -0.682", "H 1.461 3.342 -3.014", "H 0.740 -1.309 1.678", "H -2.085 -2.945 3.099", "H -2.762 -1.421 3.794", "H -2.844 -1.747 2.032", "H -0.082 1.464 2.617", "H -0.275 2.512 1.498", "H 3.052 2.220 0.920", "H 1.883 2.091 1.934", "H 2.021 -0.817 0.203", "H 2.403 0.125 1.390"]}, "run_times": ["search by a learned potential (OrbMol-v2) plus a model of solvation (36 atoms): 941 s on 32 vCPUs (AMD EPYC).", "convergence of saddles, with the descents to their ends, by B3LYP-D4 in C-PCM water, in PySCF, 7 runs (36 atoms): 268 to 2,649 s each on 16 vCPUs (AMD EPYC, Intel Xeon).", "relaxation of the lowest candidates by B3LYP-D4 in C-PCM water, in PySCF, 4 runs (36 atoms): 230 to 4,279 s each on 16 vCPUs (AMD EPYC).", "vibrations by B3LYP-D4 in C-PCM water, in PySCF, 6 runs (36 atoms): 698 to 1,020 s each on 32 vCPUs (AMD EPYC, Intel Xeon).", "def2-TZVPD single points in PySCF, in four functionals in SMD water, and in ωB97M-V also in C-PCM and a vacuum, 5 runs (36 atoms): 1,174 to 1,656 s each on 8 vCPUs (AMD EPYC, Intel Xeon).", "search by a learned potential (OrbMol-v2) plus a model of solvation, 5 runs (18 to 36 atoms): 30 to 1,369 s each on 16 vCPUs (AMD EPYC, Intel Xeon).", "relaxation of the lowest candidates by B3LYP-D4 in C-PCM water, in PySCF, 2 runs (18 to 19 atoms): 118 to 253 s each on 8 vCPUs (AMD EPYC).", "vibrations by B3LYP-D4 in C-PCM water, in PySCF, 3 runs (18 to 19 atoms): 214 to 320 s each on 16 vCPUs (AMD EPYC).", "relaxation of the lowest candidates by B3LYP-D4 in C-PCM water, in PySCF, 3 runs (8 to 18 atoms): 30 to 246 s each on 4 vCPUs (AMD EPYC).", "search by a learned potential (OrbMol-v2) plus a model of solvation, 2 runs (8 to 9 atoms): 22 to 279 s each on 4 vCPUs (AMD EPYC).", "vibrations by B3LYP-D4 in C-PCM water, in PySCF, 2 runs (8 to 9 atoms): 50 to 58 s each on 4 vCPUs (AMD EPYC).", "def2-TZVPD single points in PySCF, in four functionals in SMD water, and in ωB97M-V also in C-PCM and a vacuum, 5 runs (8 to 19 atoms): 44 to 325 s each on 4 vCPUs (AMD EPYC)."]}